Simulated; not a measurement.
{"formula": "BaSrMgAsP", "space_group": "Cmc2_1", "property": "electric field gradients and quadrupole couplings", "method": {"name": "r²SCAN+rVV10", "program": "dft", "known_error": "In our tests on 74 crystals, 83 quadrupole couplings of various elements lay typically 10% from the measured ones, and within 25% four times in five, though small ones can be far off."}, "notes": ["The gradients are for atoms at rest. Vzz is the tensor's principal value of largest size. A coupling is the size of eQVzz/h, for the isotope's tabulated quadrupole moment Q (Stone, IAEA, INDC(NDS)-0833, 2021).", "The remaining notes are on the crystal's structure and ground state.", "The gap in r²SCAN+rVV10 is typically 20 to 30% too narrow, by our tests."], "structure": {"cell": {"a": 4.418, "b": 16.232, "c": 8.15}, "sites": [["Ba", "4a", 0, 0.0512, 0], ["Sr", "4a", 0, 0.1989, 0.3358], ["Mg", "4a", 0, 0.4055, 0.1371], ["As", "4a", 0, 0.1793, 0.705], ["P", "4a", 0, 0.446, 0.8109]], "relaxed_in": "r²SCAN+rVV10", "starting_structure": "a calculated one from the Open Quantum Materials Database"}, "values": {"sites": {"Ba": {"Vzz_1e21_V_per_m2": 11.6, "asymmetry": 0.43, "isotope": "137Ba", "quadrupole_coupling_size_MHz": 66.0, "highest_NQR_line_MHz": 34.0}, "Sr": {"Vzz_1e21_V_per_m2": 6.39, "asymmetry": 0.32, "isotope": "87Sr", "quadrupole_coupling_size_MHz": 47.1, "highest_NQR_line_MHz": 7.78}, "Mg": {"Vzz_1e21_V_per_m2": -0.7, "asymmetry": 0.69, "isotope": "25Mg", "quadrupole_coupling_size_MHz": 3.39, "highest_NQR_line_MHz": 0.943}, "As": {"Vzz_1e21_V_per_m2": -5.1, "asymmetry": 0.23, "Vzz_axis": "at 90° to its shortest bond (to Mg)", "isotope": "75As", "quadrupole_coupling_size_MHz": 38.3, "highest_NQR_line_MHz": 19.3}, "P": {"Vzz_1e21_V_per_m2": 3.58, "asymmetry": 0.57}}}, "ground_state": {"method": "r²SCAN+rVV10", "program": "dft", "energy_above_hull_meV_per_atom": 57, "magnetic_order": "none"}, "notes_on_the_results": {"notes": ["By Löwdin's projections, As's p orbital along the axis of Vzz holds 1.46 electrons, and the two across it 1.46 each on average. These counts move charge from anions to cations, so they compare only between sites with like neighbours, and to about 0.03 electron. In our tests an imbalance of under 0.2 electron followed the gradient poorly."]}, "run_times": {"this_property": ["r²SCAN+rVV10 single point with electric field gradients (10 atoms, 144 k-points): 54 s on 4 vCPUs (Intel Xeon).", "r²SCAN+rVV10 single point (10 atoms, 144 k-points): 36 s on 4 vCPUs (Intel Xeon).", "Together these used 6.0 vCPU-minutes."]}}